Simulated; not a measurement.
{"formula": "Fe6RhIr", "space_group": "P4/mmm", "property": "Mössbauer parameters", "of": {"nucleus": "193Ir"}, "method": {"name": "r²SCAN", "program": "dft", "known_error": "These runs use the DFT code's usual PAW data, as the ground state did."}, "notes": ["The hyperfine field rests on the calculated magnetic order, leaves out its orbital and dipolar parts, which can be as large, and isn't given as a value. It has hardly been tested at this nucleus, and may be several times off.", "Spin–orbit coupling is left out, which can move the gradients at and beside Ir. In our tests it moved some heavy elements' by next to nothing, and Bi's in Bi₂Se₃ by over half.", "The gradients are those of the magnetic state, whose order, uneven filling of the orbitals or slight distortion can give a site a gradient or an asymmetry that the structure's symmetry forbids.", "The remaining notes are on the crystal's structure and ground state.", "r²SCAN puts the magnetic metals Cr, Fe and Co too low in energy beside many of their compounds, so one that has been made can seem unstable, most of all where that element is among its competing phases.", "The magnetic orders were compared without spin–orbit coupling, which is strong on Rh and Ir, and can change which is lowest.", "r²SCAN can give a metal moments that are too large, or that the real one lacks, and can choose the wrong order."], "values": {"sites": {"Ir": {"isomer_shift_mm_per_s": 0.61, "quadrupole_splitting_mm_per_s": 0.64, "Vzz_1e21_V_per_m2": 4.14, "asymmetry": 0, "Vzz_axis": "along c", "contact_hyperfine_field_T": null}}}, "structure": {"cell": {"a": 5.885, "c": 2.932}, "sites": [["Fe", "2e", 0, 0.5, 0.5], ["Fe", "4j", 0.2491, 0.2491, 0], ["Rh", "1b", 0, 0, 0.5], ["Ir", "1d", 0.5, 0.5, 0.5]], "relaxed_in": "r²SCAN", "starting_structure": "a calculated one from the Alexandria database"}, "ground_state": {"method": "r²SCAN", "program": "dft", "energy_above_hull_meV_per_atom": 8, "magnetic_order": "ferromagnetic"}, "notes_on_the_results": {"notes": ["The parameters are for atoms at rest. Velocities are for the γ ray of 73 keV. The splitting has the sign of eQVzz, for the ground level's tabulated quadrupole moment Q of +751 mb (Stone, IAEA, INDC(NDS)-0833, 2021).", "At Ir the calculation gives a contact hyperfine field of −172.9 T, counted as positive along the crystal's net spin moment.", "By Löwdin's projections in the DFT code, Ir's d orbitals hold 8.15 electrons, and dxy + dx²−y² − (dxz + dyz)/2 − dz² is +0.04, with z along the axis of Vzz. These counts move charge from anions to cations, so they compare only between sites with like neighbours, and to about 0.03 electron. A positive imbalance makes Vzz more positive, but uneven p orbitals, which aren't counted, often outweigh it.", "The isomer shift is against Ir metal, from the density at the nucleus by a straight line that is fitted to the measured shifts of 7 sites. So few sites make the known error itself unsure, and five of them are complex ions, which we calculated in salts of our own choice."]}, "run_times": {"this_property": ["r²SCAN single point with electric field gradients (8 atoms, 3,724 k-points, spin-polarised): 40 s on 16 vCPUs (AMD EPYC).", "r²SCAN single point with electric field gradients on a coarser k-mesh as a check (8 atoms, 1,782 k-points, spin-polarised): 2.3 min on 4 vCPUs (Intel Xeon).", "r²SCAN single point (8 atoms, 882 k-points, spin-polarised): 75 s on 4 vCPUs (AMD EPYC).", "Together these used 25 vCPU-minutes."]}}